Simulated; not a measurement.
{"formula": "Sr3Rh4Al12", "space_group": "P6_3/mmc", "property": "relaxed structure and formation energy", "method": {"name": "r²SCAN", "program": "dft", "known_error": "On alloys and other crystals with few anions or none in our tests, it missed measured formation enthalpies by 0.05 eV per atom and volumes by 1.5% on average. Its competing phases and elements may have used any of our builds. Put on one zero, their energies agreed within 0.13 meV per atom in nine of ten, but about one magnetic run in fifty ended in another state."}, "notes": ["A learned potential took the relaxation's first steps, and DFT finished it. No distortion of lower symmetry was looked for, except any that an order of spins or orbitals brings, so the crystal may be unstable against one.", "The hull is built from a list of measured and predicted phases of these elements, in the same method. Most of those were relaxed by a learned potential and then loosely by DFT, which in a few left the potential's cell as it was.", "In our tests the cohesive energies of 22 transition metals missed by 0.4 eV per atom on average, and a compound carries its elements' errors in proportion.", "The states at the Fermi level are averaged over about 0.1 eV.", "A label such as Rh1 counts that element's sites, in the structure's order.", "The formation energy is relative to fcc Sr (ferromagnetic in r²SCAN, unlike the real metal; the moments lower that metal by about 8 meV per Sr atom), fcc Rh and fcc Al.", "Our list of phases has no other structure of this formula, so none was compared."], "values": {"formation_energy_eV_per_atom": -0.692, "energy_above_hull_meV_per_atom": 0, "cohesive_energy_eV_per_atom": 4.39, "band_gap_eV": 0.0, "states_at_fermi_level_per_eV_per_atom": 0.27, "unenhanced_sommerfeld_coefficient_mJ_per_K2_per_mol_of_atoms": 0.64, "density_g_per_cm3": 4.95, "volume_Å3_per_atom": 17.64, "magnetic_order": "none", "dimensions_of_bonding": 3, "is_polar": false, "nearest_neighbours_Å": {"Rh–Al": 2.42, "Sr–Al": 3.0}, "neighbours": {"Sr": "11 Al at 3.00 to 3.31 Å, 4 Rh at 3.41 Å and 2 Sr at 3.75 Å", "Rh1": "8 Al (2 at 2.42 and 6 at 2.62 Å) [cube]", "Rh2": "8 Al (2 at 2.58, 2 at 2.61 and 4 at 2.72 Å) and 4 Sr at 3.41 Å [icosahedron]", "Al1": "2 Rh at 2.42 Å (180° apart), 3 Sr at 3.00 Å and 6 Al at 3.01 Å", "Al2": "3 Rh at 2.58 Å, 6 Al (3 at 2.73 and 3 at 2.82 Å) and 3 Sr at 3.31 Å [icosahedron]", "Al3": "2 Rh at 2.61 Å, 8 Al (2 at 2.78, 2 at 2.82 and 4 at 2.85 Å) and 2 Sr at 3.11 Å [icosahedron]", "Al4": "3 Rh (1 at 2.62 and 2 at 2.72 Å), 6 Al at 2.73 to 3.01 Å and 3 Sr (1 at 3.21 and 2 at 3.25 Å)"}, "lowest_mixture_of_other_formulas": [{"formula": "SrRhAl4", "space_group": "Pmma", "share_of_atoms": 0.746, "formation_energy_eV_per_atom": -0.605, "structure_is_from": "OQMD"}, {"formula": "RhAl", "space_group": "Pm-3m", "share_of_atoms": 0.172, "formation_energy_eV_per_atom": -1.167, "structure_is_from": "the Materials Project"}, {"formula": "Sr7Al10", "space_group": "R-3m", "share_of_atoms": 0.081, "formation_energy_eV_per_atom": -0.29, "structure_is_by_analogy": true}], "energy_above_that_mixture_meV_per_atom": -16}, "structure": {"cell": {"a": 8.947, "c": 9.668}, "sites": [["Sr", "6h", 0.1936, 0.3872, 0.25], ["Rh", "2a", 0, 0, 0], ["Rh", "6g", 0.5, 0, 0], ["Al", "2b", 0, 0, 0.25], ["Al", "4f", "1/3", "2/3", 0.5094], ["Al", "6h", 0.5633, 0.1266, 0.25], ["Al", "12k", 0.1622, 0.3244, 0.5781]], "relaxed_in": "r²SCAN", "before_relaxation": {"source": "a guess, made by putting other elements into another crystal's structure, and relaxing or resizing it with learned potentials", "space_group": "P6_3/mmc", "cell": {"a": 8.964, "c": 9.701}, "sites": [["Sr", "6h", 0.1936, 0.3872, 0.25], ["Rh", "2a", 0, 0, 0], ["Rh", "6g", 0.5, 0, 0], ["Al", "2b", 0, 0, 0.25], ["Al", "4f", "1/3", "2/3", 0.509], ["Al", "6h", 0.5636, 0.1272, 0.25], ["Al", "12k", 0.1623, 0.3246, 0.578]]}}, "notes_on_the_results": {"notes": ["The relaxed crystal is itself among the listed phases, one built by analogy with a form of Ca₃Rh₄Al₁₂.", "No moments survive from a start with parallel spins."]}, "run_times": {"relaxation_and_ground_state": ["The learned potential PET-MAD, first guess at the structure, which DFT may not use (38 atoms): 7 s on 4 vCPUs (AMD EPYC).", "r²SCAN single point, 4 runs (38 atoms): from 11 s (180 k-points) to 25 s (4×4×4 k-mesh, spin-polarised, light settings) on 16 vCPUs, summing to 71 s.", "r²SCAN relaxation (38 atoms, 100 k-points, 4 steps): 25 s on 16 vCPUs (Intel Xeon).", "r²SCAN single point with band energies (38 atoms, 100 k-points, bands at 58 k-points): 77 s on 16 vCPUs (Intel Xeon).", "Together these used 47 vCPU-minutes."]}}